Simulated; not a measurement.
{"formula": "Tl2SrZrSe4", "space_group": "P2/m", "property": "orbital make-up of the electronic states", "method": {"name": "r²SCAN+rVV10, with Löwdin's projections of the states", "program": "our DFT code", "known_error": "In our tests on 61 crystals, our DFT code and VASP agreed within 0.05 eV on a centre and 1 point on a share nine times in ten, but another choice of orbitals often changes a share by 10 to 60% of itself, and typically moves a centre by 0.1 eV, or by 0.3 for an early metal's d and 0.7 for a metal's p."}, "notes": ["Our DFT code projects the states on free atoms' orbitals, made orthogonal by Löwdin's method, and our own script averages over energy, so counts and shares are approximate.", "A shell's centre is the mean energy of the middle 80% of its filled states, over all its element's atoms, and its marks are the means around their 10% and 90% points. Its count includes its share of the bonds, so a formally empty shell has one too.", "Energies are from the valence-band top, and states are counted down to −17 eV. A shell may have gaps between its marks, so its centre is a mean and needn't be a level. Weight in a distant band can pull a mark far out, and the centre too.", "The shares of the highest filled and the lowest empty state are means over any states that are degenerate with them. Those within 0.3 eV can differ, since a flatter band nearby can outweigh that state.", "The rest of the states lies in shells that aren't named, such as most elements' outer s, or in no orbital, as between the atoms. Most metals' empty p shells aren't projected on, so their neighbours' counts and shares take in part of that weight.", "The empty d shell of Sr is projected on for the shares, and not for the counts.", "The d shell of Sr is wide enough to take in part of the neighbours' states, so its weight in the filled states can be too high.", "These states are calculated without spin–orbit coupling, which would split Se 4p and Tl 6p."], "caution": "The crystal's structure or ground state is in some doubt; see the notes after the results.", "values": {"filled_shells": {"Tl 6s": {"electrons_per_atom": 1.9, "centre_eV": -5.4, "lower_mark_eV": -6.9, "upper_mark_eV": -1.6}, "Tl 6p": {"electrons_per_atom": 1.0, "centre_eV": null, "lower_mark_eV": null, "upper_mark_eV": -2.2}, "Zr 4d": {"electrons_per_atom": 2.6, "centre_eV": null, "lower_mark_eV": null, "upper_mark_eV": -1.9}, "Se 4p": {"electrons_per_atom": 4.8, "centre_eV": -2.95, "lower_mark_eV": -4.8, "upper_mark_eV": -1.6}}, "shares_within_0.3_eV_of_the_valence_band_top_percent": {"Se 4p": 69, "Tl 6s": 24, "Zr 4d": 3, "Tl 6p": 1, "Sr 4d": 1, "the rest": 2}, "shares_within_0.3_eV_of_the_conduction_band_bottom_percent": {"Zr 4d": 80, "Se 4p": 10, "Sr 4d": 2, "Tl 6p": 1, "the rest": 8}, "shares_of_the_highest_filled_state_percent": {"Se 4p": 73, "Tl 6s": 25, "the rest": 2}, "shares_of_the_lowest_empty_state_percent": {"Zr 4d": 84, "Se 4p": 6, "Sr 4d": 3, "Tl 6p": 1, "the rest": 7}}, "structure": {"cell": {"a": 7.346, "b": 4.104, "c": 7.926, "beta": 106.73}, "sites": [["Tl", "1a", 0, 0, 0], ["Tl", "1e", 0.5, 0.5, 0], ["Sr", "1f", 0, 0.5, 0.5], ["Zr", "1g", 0.5, 0, 0.5], ["Se", "2m", 0.2725, 0, 0.711], ["Se", "2n", 0.2928, 0.5, 0.2974]], "relaxed_in": "r²SCAN+rVV10", "starting_structure": "a calculated one from the Alexandria database"}, "ground_state": {"method": "r²SCAN+rVV10", "program": "our DFT code", "energy_above_hull_meV_per_atom": 55, "magnetic_order": "none"}, "notes_on_the_results": {"notes": ["Part of Tl 6p lies far down, among the s bands, which pull its lower mark down to −13.2 eV, and can pull its centre too, which comes out at −5.26 eV, so neither is given as a value.", "Part of Zr 4d lies far down, among the s bands, which pull its lower mark down to −9.2 eV, and can pull its centre too, which comes out at −3.55 eV, so neither is given as a value.", "The remaining notes are on the crystal's structure and ground state.", "In r²SCAN+rVV10, a gap as narrow as this crystal's is often half the real one, or less."]}, "run_times": {"this_property": ["Our DFT code, r²SCAN+rVV10 single point with density of states, 2 runs (8 atoms, 112 k-points, 896-point k-mesh for the density of states): 43 to 78 s each on 16 vCPUs (Intel Xeon).", "Of these, the runs added for the analysis of the shells (methods run: r²SCAN+rVV10) used 11 vCPU-minutes.", "Of these, the runs added for the analysis of the band edges (methods run: r²SCAN+rVV10) used 21 vCPU-minutes.", "A calculation may also rest on runs that weren't added for it."]}}